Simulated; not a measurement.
{"formula": "Cs3CeY3Se8", "space_group": "R-3m", "property": "refractive index and optical absorption", "method": {"name": "r²SCAN+rVV10 by independent particles, moved to HSE06's gap, without excitons, local fields, phonons or spin–orbit coupling", "program": "dft", "known_error": "In our tests on 54 crystals with direct gaps over 1.2 eV, it missed the refractive index measured below the gap by 3% on average, while Abbe numbers were about a quarter too high, and absorption near the edge was often only half the measured."}, "notes": ["r²SCAN+rVV10 misplaces the f levels of Ce, so the transitions from or to them are unreliable.", "The onsets share the error of HSE06's gap. In our three tests on gaps that end in an empty f level, HSE06 without spin–orbit coupling lay 0 to 1.1 eV above the measured optical gap.", "The remaining notes are on the crystal's structure and ground state.", "r²SCAN leaves the 4f electron of trivalent Ce at the Fermi level, which can make an insulator a metal. A partly filled 4f shell has several states in r²SCAN, and a calculation can end in one that is up to 0.1 eV per atom above the lowest."], "caution": "Some of these results are doubtful; see the notes after them.", "structure": {"cell": {"a": 8.359, "c": 25.284}, "sites": [["Cs", "9d", 0.5, 0, 0.5], ["Ce", "3a", 0, 0, 0], ["Y", "9e", 0.5, 0, 0], ["Se", "6c", 0, 0, 0.2716], ["Se", "18h", 0.1663, 0.8337, 0.0616]], "relaxed_in": "r²SCAN+rVV10", "starting_structure": "a calculated one from the Alexandria database"}, "values": {"refractive_index_at_long_wavelengths": 2.26, "electronic_permittivity": 5.09, "refractive_index_at_589_nm": 2.49, "refractive_index_at_589_nm_by_polarisation": {"across c": 2.59, "along c": 2.28}, "birefringence_at_long_wavelengths": 0.158, "birefringence_at_589_nm": 0.319, "abbe_number": null, "onset_of_direct_absorption_at_1_per_μm_eV": 2.33, "onset_above_band_gap_eV": 0.35, "onset_of_direct_absorption_at_10_per_μm_eV": 2.58, "direct_absorption_at_589_nm_per_μm": 0.12, "efficiency_of_an_ideal_solar_cell_0.5_μm_thick_by_direct_absorption_percent": 14.7}, "ground_state": {"method": "r²SCAN+rVV10", "program": "dft", "energy_above_hull_meV_per_atom": 16, "magnetic_order": "none"}, "notes_on_the_results": {"notes": ["Every transition is moved up by 0.94 eV, which makes the least direct gap 2.02 eV, as in HSE06. The band gap in HSE06 is 1.97 eV, and without phonons nothing is absorbed between the two.", "The transition across r²SCAN+rVV10's least direct gap, at Γ, is forbidden or nearly so: its Kane energy 2|p|²/m is under 0.01 eV. The first transition at that point whose mean Kane energy is 1 eV or more lies 1.93 eV higher.", "Direct absorption that is under 1 per μm, but can still matter in a thick piece, begins at the least direct gap of 2.02 eV.", "Some polarisation reaches 1 per μm at 2.31 eV, and at 2.42 eV all of them do, a spread of 0.11 eV. By axis, it is first reached at 2.31 eV across c and 2.42 eV along c.", "Up to 9 eV, the mean ε₂, smoothed by 0.1 eV, has peaks of 2.3 at 2.9 eV, 6.6 at 4.6 eV and 7.2 at 7.5 eV.", "Light of 589 nm lies above the direct gap, so the index there is the real part of a complex one, which we haven't tested and which can change fast with the wavelength. The mean index rises by 0.3282 from 656 to 486 nm, for an Abbe number of 4.6, which doesn't count, since the crystal absorbs at or near those wavelengths.", "Sunlight (AM1.5G) offers 15.2 mA/cm² above the band gap of 1.97 eV, of which a film 500 nm thick on a mirror, with no reflection at its front, absorbs 9.6. With only the radiative loss of a perfect absorber with that gap, a film's efficiency would be 14.7%.", "Spin–orbit coupling, which is left out, narrows the least direct gap by 0.18 eV, and may move the onsets by as much. The absorption at 589 nm could then be much stronger.", "The remaining notes are on the crystal's structure and ground state.", "At its size, the gap in r²SCAN+rVV10 is typically 20 to 40% too narrow, by our tests, and can be under half the real one.", "Its Ce comes out tetravalent, with no moment, which is doubtful in a compound without N, O, F or Cl: in our tests Ce was trivalent in all 30 such compounds that had a gap and a measured structure, though most of their formulas ask for that. So the real crystal, if it exists, may have moments on Ce, and then a narrower gap or none, whatever the method's usual error."]}, "run_times": {"this_property": ["HSE06 single point with band energies (15 atoms, 50 k-points, bands at 2 k-points): 2.0 min on 32 vCPUs (Intel Xeon).", "r²SCAN+rVV10 single point with independent-particle optics (15 atoms, 50 k-points, 215 bands, k·p interpolation between the k-points): 2.9 min on 4 vCPUs (Intel Xeon).", "r²SCAN+rVV10 single point with independent-particle optics (15 atoms, 50 k-points, 1 k-point for the optics, 52 empty bands): 2.0 min on 4 vCPUs (Intel Xeon).", "Together these used 85 vCPU-minutes."]}}